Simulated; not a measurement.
{"formula": "Cu2BeGeS4", "space_group": "I-42m", "property": "surface energy and band edges", "of": {"face": "(1 1 1)", "terminations": ["2 S, with BeGe at 0.41 Å beneath it as cut", "2 Cu, with S at 0.37 Å beneath it as cut"]}, "method": {"name": "r²SCAN on a slab", "program": "dft"}, "notes": ["The cut breaks 5.0 Cu–S (2.27 Å), 2.5 Be–S (2.14 Å) and 2.5 Ge–S (2.26 Å) bonds per nm², for the two new faces together.", "The slab's two sides differ, so its energy and stress are their means, and any pair of numbers is in the order of the terminations.", "The slab is bare and stoichiometric. A learned potential (PET-OMat) chose its cut.", "The remaining notes are on the crystal's structure and ground state.", "r²SCAN puts Cu's and Ag's filled d levels too high, so such a compound's gap is typically 0.6 to 1.1 eV too narrow, and can close."], "caution": "Some of these results are doubtful; see the notes after them.", "values": {"mean_surface_energy_J_per_m2": null, "ionisation_energy_eV": null, "electron_affinity_eV": null}, "structure": {"cell": {"a": 5.072, "c": 10.663}, "sites": [["Cu", "4d", 0, 0.5, 0.25], ["Be", "2a", 0, 0, 0], ["Ge", "2b", 0, 0, 0.5], ["S", "8i", 0.2398, 0.2398, 0.1198]], "relaxed_in": "r²SCAN", "starting_structure": "a calculated one, made by putting other elements into a structure from the Materials Project or the Crystallography Open Database and relaxing it with the learned potential PET-OMat", "slab": {"atoms": 80, "thickness_A": 17.0, "surface_cell": {"a": 7.17, "b": 11.81, "gamma": 107.7}}}, "ground_state": {"method": "r²SCAN", "program": "dft", "energy_above_hull_meV_per_atom": 26, "magnetic_order": "none"}, "notes_on_the_results": {"notes": ["As cut, the slab has an electric field inside, from a polar cut or from charge that passes between its sides, and it wasn't relaxed. Another termination of this face needn't have one. Such a field tilts a slab's levels, and makes its energy depend on its thickness. So its figures are unreliable, and none is given as a value."], "on_the_method": {"known_error": "None applies, since it gives no value."}}, "run_times": {"this_property": ["The learned potential PET-OMat, first guess at the structure, which DFT may not use (8 atoms): 12 s on 4 vCPUs (AMD EPYC).", "The learned potential PET-OMat, screening and relaxations of candidate slabs, 5 runs (at most 128 atoms): from 53 s (1 face) to 4.9 min (13 faces) on 16 vCPUs (AMD EPYC), summing to 10 min.", "r²SCAN single point, 12 runs (cell with vacuum): from 20 s (32 atoms, 36 k-points) to 5.2 min (80 atoms, 64 k-points) on 16 vCPUs (AMD EPYC), summing to 19 min.", "r²SCAN single point, 10 runs: from 18 s (8 atoms, 250 k-points) to 3.9 min (8 atoms, 2,496 k-points) on 4 vCPUs, summing to 9.8 min.", "r²SCAN relaxation in a fixed cell, 4 runs (cell with vacuum): from 11 s (24 atoms, 25 k-points, 5 steps) to 1.9 min (80 atoms, 10 k-points, 5 steps) on 16 vCPUs (AMD EPYC), summing to 3.2 min.", "r²SCAN single point with band energies, 2 runs (cell with vacuum): 51 s (32 atoms, 36 k-points, bands at 28 k-points) and 3.4 min (80 atoms, 18 k-points, bands at 18 k-points) on 16 vCPUs (AMD EPYC).", "r²SCAN single point with band energies (8 atoms, 147 k-points, bands at 1 k-point): 10 s on 4 vCPUs (AMD EPYC).", "HSE06 single point with band energies (8 atoms, 147 k-points, bands at 1 k-point): 34 s on 16 vCPUs (AMD EPYC).", "HSE06 single point, 2 runs (cell with vacuum): 6.0 min (24 atoms, 16 k-points) and 3.9 h (48 atoms, 8 k-points) on 16 vCPUs (AMD EPYC).", "Together these used 74 vCPU-hours.", "These runs were for 6 cuts of its faces together."]}}